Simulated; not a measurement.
{"formula": "Y4C2TeS", "space_group": "P-6m2", "property": "plasma frequency and Fermi velocity", "method": {"name": "r²SCAN", "program": "The DFT code and BoltzTraP2 26.3.1", "known_error": "In our tests on 28 metals, its plasma frequencies missed the measured ones by 13% in the median and were mostly too high, most of all in the magnets Fe and FeSn, at 1.7 and 2.6 times the measured."}, "notes": ["BoltzTraP2 interpolated the bands from 244 irreducible k-points. The sums over the Fermi surface are at 300 K, without spin–orbit coupling. The plasma frequency is Drude's, unscreened. All electrons are taken to have one mean free path λ, which isn't calculated. Correlations that make electrons heavier are left out."], "values": {"plasma_frequency_eV": 1.57, "rms_fermi_velocity_1e5_m_per_s": 3.89, "resistivity_times_mean_free_path_1e-16_ohm_m2": 82.6, "lowest_plasma_frequency_eV": 0.54, "highest_plasma_frequency_eV": 1.88, "resistivity_times_mean_free_path_along_best_axis_1e-16_ohm_m2": 58.4, "resistivity_times_mean_free_path_along_worst_axis_1e-16_ohm_m2": 483}, "structure": {"cell": {"a": 3.773, "c": 13.478}, "sites": [["Y", "2g", 0, 0, 0.3617], ["Y", "2h", "1/3", "2/3", 0.1651], ["C", "2i", "2/3", "1/3", 0.2622], ["Te", "1a", 0, 0, 0], ["S", "1d", "1/3", "2/3", 0.5]], "relaxed_in": "r²SCAN", "starting_structure": "a calculated one from the Open Quantum Materials Database"}, "ground_state": {"method": "r²SCAN", "program": "dft", "energy_above_hull_meV_per_atom": 23, "magnetic_order": "none"}, "notes_on_the_results": {"notes": ["The plasma frequency is 1.88 eV in the ab plane and 0.54 along c, with a root mean square of 1.57. On their own k-mesh, these sums have 0.13 states per eV and atom at the Fermi level.", "The resistivity times λ is 58.4 × 10⁻¹⁶ Ω m² in the ab plane and 483 along c, with a harmonic mean of 82.6."]}, "run_times": {"this_property": ["r²SCAN single point with band energies, 2 runs (8 atoms, 363 k-points): 19 s (bands at 57 k-points) and 22 s (bands at 99 k-points) on 4 vCPUs (AMD EPYC).", "r²SCAN single point with band energies, 3 runs (8 atoms, 363 k-points): from 10 s (bands at 244 k-points) to 13 s (bands at 320 k-points) on 16 vCPUs (AMD EPYC), summing to 34 s.", "BoltzTraP2, band interpolation and Boltzmann transport, 3 runs (8 atoms, 4 bands): from 2 s (57 irreducible k-points) to 3 s (244 irreducible k-points) on 4 vCPUs (Intel Xeon), summing to 8 s.", "Together these used 12 vCPU-minutes."]}}